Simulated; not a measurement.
{"formula": "RbCdSbI6", "space_group": "P312", "property": "orbital make-up of the electronic states", "method": {"name": "r²SCAN+rVV10, with Löwdin's projections of the states", "program": "our DFT code", "known_error": "In our tests on 61 crystals, our DFT code and VASP agreed within 0.05 eV on a centre and 1 point on a share nine times in ten, but another choice of orbitals often changes a share by 10 to 60% of itself, and typically moves a centre by 0.1 eV, or by 0.3 for an early metal's d and 0.7 for a metal's p."}, "notes": ["Our DFT code projects the states on free atoms' orbitals, made orthogonal by Löwdin's method, and our own script averages over energy, so counts and shares are approximate.", "A shell's centre is the mean energy of the middle 80% of its filled states, over all its element's atoms, and its marks are the means around their 10% and 90% points. Its count includes its share of the bonds, so a formally empty shell has one too.", "In our tests against measurement (in arXiv:1505.05245 and arXiv:2007.11150), r²SCAN put the d states of Zn and Cd 1.6 to 3.2 eV too high.", "Energies are from the valence-band top, and states are counted down to −17 eV. A shell may have gaps between its marks, so its centre is a mean and needn't be a level. Weight in a distant band can pull a mark far out, and the centre too.", "The shares of the highest filled and the lowest empty state are means over any states that are degenerate with them. Those within 0.3 eV can differ, since a flatter band nearby can outweigh that state.", "The rest of the states lies in shells that aren't named, such as most elements' outer s, or in no orbital, as between the atoms. Most metals' empty p shells aren't projected on, so their neighbours' counts and shares take in part of that weight.", "These states are calculated without spin–orbit coupling, which would split I 5p, Rb 4p and Sb 5p.", "The remaining notes are on the crystal's structure and ground state.", "The gap of a halide in r²SCAN+rVV10 is typically 25 to 35% too narrow, by our tests.", "With spin–orbit coupling a gap in r²SCAN+rVV10 is usually too narrow, so it needn't be nearer the real one than the gap without."], "structure": {"cell": {"a": 7.74, "c": 7.736}, "sites": [["Rb", "1a", 0, 0, 0], ["Cd", "1d", "1/3", "2/3", 0.5], ["Sb", "1f", "2/3", "1/3", 0.5], ["I", "6l", 0.0042, 0.3741, 0.2726]], "relaxed_in": "r²SCAN+rVV10", "starting_structure": "a calculated one from the Alexandria database"}, "values": {"filled_shells": {"Rb 4p": {"electrons_per_atom": 6.0, "centre_eV": -10.06, "lower_mark_eV": -10.1, "upper_mark_eV": -10.0}, "Cd 4d": {"electrons_per_atom": 10.0, "centre_eV": -7.81, "lower_mark_eV": -7.9, "upper_mark_eV": -7.8}, "Sb 5s": {"electrons_per_atom": 2.0, "centre_eV": -7.88, "lower_mark_eV": -11.9, "upper_mark_eV": -0.3}, "Sb 5p": {"electrons_per_atom": 2.4, "centre_eV": null, "lower_mark_eV": null, "upper_mark_eV": -2.4}, "I 5p": {"electrons_per_atom": 5.4, "centre_eV": -1.4, "lower_mark_eV": -3.3, "upper_mark_eV": -0.4}}, "shares_within_0.3_eV_of_the_valence_band_top_percent": {"I 5p": 84, "Sb 5s": 15, "the rest": 1}, "shares_within_0.3_eV_of_the_conduction_band_bottom_percent": {"Sb 5p": 45, "I 5p": 35, "the rest": 20}, "shares_of_the_highest_filled_state_percent": {"I 5p": 84, "Sb 5s": 15, "the rest": 1}, "shares_of_the_lowest_empty_state_percent": {"Sb 5p": 49, "I 5p": 34, "the rest": 17}}, "ground_state": {"method": "r²SCAN+rVV10", "program": "our DFT code", "energy_above_hull_meV_per_atom": 52, "magnetic_order": "none"}, "notes_on_the_results": {"notes": ["Part of Sb 5p lies far down, among the s bands, which pull its lower mark down to −9.8 eV, and can pull its centre too, which comes out at −3.65 eV, so neither is given as a value.", "The highest energy at which Rb 4p holds most of the states is −10.02 eV, and the next band begins 1.55 eV above that."]}, "run_times": {"this_property": ["Our DFT code, r²SCAN+rVV10 single point with density of states (9 atoms, 4×4×4 k-mesh, 567-point k-mesh for the density of states): 44 s on 16 vCPUs (Intel Xeon)."]}}